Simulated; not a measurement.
{"formula": "CH4CsN3", "space_group": "Pnma", "property": "Seebeck coefficient against doping and temperature", "of": {"carriers": "electrons"}, "method": {"name": "Boltzmann equation at a constant relaxation time, on r²SCAN's bands with spin–orbit coupling and without rVV10", "program": "The DFT code and BoltzTraP2 26.3.1", "known_error": "In our only tests with gaps over 1 eV in r²SCAN, on three oxides and TiCoSb, whose gaps reach 2.2 eV, it fell short of all 14 measured coefficients, typically by a third."}, "notes": ["BoltzTraP2 interpolated the bands from 353 k-points that symmetry leaves distinct, and misses further points near the edges by about 1 meV.", "Each mass is that of one parabolic band with as many electrons and the same conductivity or Seebeck coefficient.", "While one sign of carrier conducts, the coefficient depends on how the relaxation time changes with energy, and not on its length. The second set of values has scattering in proportion to the density of states, which in doped crystals missed measurements by more, nearly always falling short, and sometimes had the wrong sign.", "The highest power factor is sought among the dopings of 10¹⁷ to 10²¹ per cm³ that give the coefficient the carriers' own sign, and leave the Fermi level within 0.5 eV of the gap.", "Doping only moves the Fermi level in the static crystal's bands, which is crude at 10²¹ per cm³. Phonon drag and polarons are left out, and whether the crystal can be so doped or so heated isn't calculated.", "The remaining notes are on the crystal's structure and ground state.", "The gap in r²SCAN+rVV10 is typically 20 to 30% too narrow, by our tests."], "caution": "Some of these results are doubtful; see the notes after them.", "structure": {"cell": {"a": 7.042, "b": 7.17, "c": 7.748}, "sites": [["Cs", "4c", 0.0167, 0.25, 0.0787], ["C", "4c", 0.1225, 0.25, 0.6307], ["N", "4c", -0.0128, 0.25, 0.5026], ["N", "8d", 0.1805, 0.0813, 0.6834], ["H", "8d", 0.0598, 0.6277, 0.5501], ["H", "8d", 0.2162, 0.5997, 0.2742]], "relaxed_in": "r²SCAN+rVV10", "starting_structure": "a calculated one from the Materials Project"}, "values": {"net_doping_per_cm3": [1e+18, 1e+19, 1e+20, 1e+21], "seebeck_coefficient_microvolt_per_K": {"300 K": [-703, -504, -306, -108], "600 K": [-747, -548, -349, -146], "900 K": [-767, -568, -369, -166]}, "seebeck_coefficient_with_scattering_by_density_of_states_microvolt_per_K": {"300 K": [-704, -506, -310, -126], "600 K": [-761, -563, -364, -162], "900 K": [-776, -578, -379, -172]}, "seebeck_coefficient_by_axis_microvolt_per_K": {"a": {"300 K": [-659, -461, -262, -66], "600 K": [-726, -528, -331, -149], "900 K": [-817, -619, -423, -251]}, "b": {"300 K": [-705, -506, -308, -109], "600 K": [-748, -549, -350, -146], "900 K": [-766, -567, -368, -163]}, "c": {"300 K": [-687, -488, -288, -77], "600 K": [-716, -518, -319, -111], "900 K": [-752, -554, -355, -161]}}, "conductivity_over_relaxation_time_1e18_per_ohm_m_s": {"300 K": [0.022, 0.22, 2.2, 21], "600 K": [0.02, 0.2, 2.0, 19], "900 K": [0.018, 0.18, 1.8, 17]}, "conductivity_over_relaxation_time_by_axis_1e18_per_ohm_m_s": {"a": {"300 K": [0.0021, 0.021, 0.2, 1.3], "600 K": [0.0014, 0.014, 0.14, 1.1], "900 K": [0.0013, 0.013, 0.13, 1.3]}, "b": {"300 K": [0.063, 0.63, 6.3, 60], "600 K": [0.058, 0.58, 5.8, 55], "900 K": [0.053, 0.53, 5.3, 50]}, "c": {"300 K": [0.0018, 0.018, 0.18, 1.5], "600 K": [0.0014, 0.014, 0.13, 1.1], "900 K": [0.0011, 0.011, 0.11, 0.93]}}, "fermi_level_above_the_conduction_band_bottom_eV": {"300 K": [-0.16, -0.1, -0.04, 0.05], "600 K": [-0.35, -0.23, -0.11, 0.03], "900 K": [-0.56, -0.38, -0.2, 0.0]}, "conductivity_mass_in_electron_masses": {"300 K": [1.3, 1.3, 1.3, 1.3], "600 K": [1.4, 1.4, 1.4, 1.5], "900 K": [1.5, 1.5, 1.5, 1.6]}, "seebeck_mass_in_electron_masses": {"300 K": [5.1, 5.1, 5.0, 3.9], "600 K": [3.6, 3.5, 3.5, 2.9], "900 K": [2.8, 2.8, 2.7, 2.4]}, "highest_power_factor_over_relaxation_time_1e10_W_per_m_K2_s": {"300 K": 31, "600 K": 44, "900 K": 49}, "doping_at_that_power_factor_per_cm3": {"300 K": 4e+20, "600 K": 6e+20, "900 K": 8e+20}, "seebeck_coefficient_at_that_power_factor_microvolt_per_K": {"300 K": -177, "600 K": -187, "900 K": -190}, "gap_of_these_bands_eV": 4.76}, "ground_state": {"method": "r²SCAN+rVV10", "program": "dft", "energy_above_hull_meV_per_atom": 0, "magnetic_order": "none"}, "notes_on_the_results": {"notes": ["The bands have a gap of 4.76 eV, against a gap of 4.76 eV without spin–orbit coupling.", "Within 0.3 eV of their bottom, the conduction bands have minima at the zone-boundary point k = (0.5, 0, 0.5) (one valley, shared by 2 bands) and at the zone-boundary point k = (0, 0.5, 0.5) (one valley, shared by 2 bands, 0.25 eV higher). Here k is in the reciprocal axes of the conventional cell. Valleys with a barrier of under 15 meV between them count as one.", "The values without an axis are for grains of all orientations side by side. It can conduct under 5% as well along a and along c as it does at best, so the coefficient there is of little use."]}, "run_times": {"this_property": ["r²SCAN single point (36 atoms, 36 k-points): 12 s on 4 vCPUs (AMD EPYC).", "r²SCAN single point (36 atoms, 96 k-points): 9 s on 16 vCPUs (AMD EPYC).", "r²SCAN single point with band energies, 3 runs (36 atoms, 36 k-points): from 6 s (bands at 26 k-points) to 9 s (bands at 35 k-points) on 16 vCPUs (AMD EPYC), summing to 23 s.", "r²SCAN+SOC single point with band energies, 3 runs (36 atoms, 36 k-points): from 28 s (bands at 26 k-points) to 88 s (bands at 128 k-points) on 16 vCPUs (AMD EPYC), summing to 3.3 min.", "BoltzTraP2, band interpolation and Boltzmann transport (36 atoms, 21 bands, 353 irreducible k-points): 5 s on 4 vCPUs (AMD EPYC).", "BoltzTraP2, band interpolation and search for valleys (36 atoms, 21 bands, 353 irreducible k-points): 3 s on 4 vCPUs (AMD EPYC).", "Together these used 62 vCPU-minutes."]}}